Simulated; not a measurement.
{"formula": "PaSnSe3", "space_group": "P2_1/m", "property": "band gap", "method": {"name": "HSE06, without phonons or spin–orbit coupling", "program": "dft", "known_error": "We have no test on such magnets, and in our tests on four magnetic dioxides of actinides HSE06 missed the measured gap by 0.3 eV on average."}, "notes": ["Whether the gap is direct is judged in the zone of the magnetic cell, which is twice as large as the crystal's primitive cell and folds its bands.", "HSE06 with spin–orbit coupling isn't set up here for magnets.", "Spin–orbit coupling, which is left out, splits a partly filled f shell, and may change this gap markedly.", "The remaining notes are on the crystal's structure and ground state.", "Few compounds of Pa have been made, so a missing competing phase is likelier than usual.", "A partly filled 5f shell has several states in r²SCAN, and a calculation can end in one that is up to 0.1 eV per atom above the lowest, with another gap and another ranking of the magnetic orders.", "r²SCAN puts the filled 5f levels of protactinium too high and the empty ones too low, so the real gap may be much wider than r²SCAN's.", "The ground state's band edges weren't searched for again with spin–orbit coupling, so its gap with that may be too wide. The ground state's two gaps alone don't show whether spin–orbit coupling has inverted the bands.", "r²SCAN+rVV10 can choose the wrong magnetic order, or give one to a crystal that really has none."], "caution": "The crystal's structure or ground state is in some doubt; see the notes after the results.", "values": {"band_gap_eV": 1.5, "gap_type": "indirect", "least_direct_gap_eV": 1.62, "band_gap_with_spin_orbit_eV": null}, "structure": {"cell": {"a": 7.23, "b": 4.194, "c": 11.349, "beta": 108.04}, "sites": [["Pa", "2e", 0.2224, 0.25, 0.4176], ["Sn", "2e", 0.1831, 0.25, 0.8977], ["Se", "2e", 0.0717, 0.25, 0.6334], ["Se", "2e", 0.0734, 0.25, 0.1409], ["Se", "2e", 0.5538, 0.25, 0.6412]], "relaxed_in": "r²SCAN+rVV10", "starting_structure": "a calculated one from the Alexandria database"}, "ground_state": {"method": "r²SCAN+rVV10", "program": "dft", "energy_above_hull_meV_per_atom": 83, "band_gap_eV": 0.37, "band_gap_with_spin_orbit_eV": 0.22, "magnetic_order": "antiferromagnetic"}, "notes_on_the_results": {"notes": ["The remaining notes are on the crystal's structure and ground state.", "The ground state's moments on protactinium are the spins alone, without the orbital moments that spin–orbit coupling brings. The real moments on protactinium, and their order, may be quite different, or they may vanish."]}, "run_times": {"this_property": ["HSE06 single point with band energies, 2 runs (20 atoms, 12 k-points, bands at 8 k-points, spin-polarised): 19 to 46 min each on 32 vCPUs (Intel Xeon).", "PBEsol+U single point, 2 runs (20 atoms, 4 k-points, spin-polarised): 37 s to 8.7 min each on 4 vCPUs (Intel Xeon).", "PBEsol+U search for the lowest filling of the orbitals (20 atoms, 4 k-points, spin-polarised, light settings): 7.4 min on 4 vCPUs (Intel Xeon).", "Together these used 36 vCPU-hours."]}}